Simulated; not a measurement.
{"formula": "MnCuAuZn", "space_group": "F-43m", "property": "Bader charges", "method": {"name": "r²SCAN, with Bader's analysis of the density", "program": "our DFT code", "known_error": "In our tests on over 100 crystals, our DFT code's and VASP's mean charges of an element differed by 0.01 e in the median, and by about 0.3 e at most, in perchlorates, where our DFT code's match a calculation with all the electrons."}, "notes": ["A Bader charge is not an oxidation state: in a salt it's usually smaller, and in an alloy it also counts how the atoms share the space.", "Our own script averages the atoms' charges, and gives any maximum of the density on a bond between two like atoms of a non-metal or metalloid to those atoms.", "Electrons between the atoms, as in an electride, count as an atom's unless the density has a maximum there.", "The values leave out spin–orbit coupling.", "The remaining notes are on the crystal's structure and ground state.", "r²SCAN can give a metal moments that are too large, or that the real one lacks, and can choose the wrong order."], "structure": {"cell": {"a": 6.148}, "sites": [["Mn", "4a", 0, 0, 0], ["Cu", "4c", 0.25, 0.25, 0.25], ["Au", "4d", 0.75, 0.75, 0.75], ["Zn", "4b", 0.5, 0.5, 0.5]], "relaxed_in": "r²SCAN", "starting_structure": "a calculated one from the Open Quantum Materials Database"}, "values": {"mean_charges_e": {"Mn": 0.86, "Cu": -0.14, "Au": -1.08, "Zn": 0.36}, "mean_basin_volumes_Å3": {"Mn": 11.3, "Cu": 13.6, "Au": 21.0, "Zn": 12.2}}, "ground_state": {"method": "r²SCAN", "program": "our DFT code", "energy_above_hull_meV_per_atom": 59, "magnetic_order": "ferromagnetic"}, "run_times": {"this_property": ["Our DFT code, r²SCAN single point with Bader charges (4 atoms, 15×15×15 k-mesh, spin-polarised): 51 s on 4 vCPUs (AMD EPYC)."]}}